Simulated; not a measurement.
{"formula": "ZrCuP", "space_group": "P-6m2", "property": "relaxed structure and formation energy", "method": {"name": "r²SCAN", "program": "dft", "known_error": "On compounds other than oxides and halides in our tests, it missed measured formation enthalpies by 0.06 eV per atom and volumes by 1.6% on average. Its competing phases and elements may have used any of our builds. Put on one zero, their energies agreed within 0.13 meV per atom in nine of ten, but about one magnetic run in fifty ended in another state."}, "notes": ["A learned potential took the relaxation's first steps, and DFT finished it. No distortion of lower symmetry was looked for, except any that an order of spins or orbitals brings, so the crystal may be unstable against one.", "The hull is built from a list of measured and predicted phases of these elements, in the same method. Most of those were relaxed by a learned potential and then loosely by DFT, which in a few left the potential's cell as it was.", "In our tests the cohesive energies of 22 transition metals missed by 0.4 eV per atom on average, and a compound carries its elements' errors in proportion.", "The states at the Fermi level are averaged over about 0.1 eV.", "The formation energy is relative to ω-Zr (lower in r²SCAN than its usual form), fcc Cu and black P (measured enthalpies usually start from red P or else from white P, which lies higher).", "Our list of phases has no other structure of this formula, so none was compared."], "values": {"formation_energy_eV_per_atom": -0.953, "energy_above_hull_meV_per_atom": 85, "cohesive_energy_eV_per_atom": 5.28, "band_gap_eV": 0.0, "states_at_fermi_level_per_eV_per_atom": 0.11, "unenhanced_sommerfeld_coefficient_mJ_per_K2_per_mol_of_atoms": 0.27, "density_g_per_cm3": 6.78, "volume_Å3_per_atom": 15.17, "magnetic_order": "none", "dimensions_of_bonding": 3, "is_polar": false, "nearest_neighbours_Å": {"Cu–P": 2.19, "Zr–Cu": 2.85}, "neighbours": {"Zr": "6 Cu at 2.85 Å, 6 P at 2.85 Å and 2 Zr at 3.64 Å [ZrP₆ trigonal prism]", "Cu": "3 P at 2.19 Å and 6 Zr at 2.85 Å [CuP₃ trigonal plane]", "P": "3 Cu at 2.19 Å and 6 Zr at 2.85 Å"}, "shortest_distances_of_other_pairs_Å": {"Cu–Cu": 3.64}, "lowest_mixture_of_other_formulas": [{"formula": "ZrP", "space_group": "P6_3/mmc", "share_of_atoms": 0.667, "formation_energy_eV_per_atom": -1.557, "structure_is_from": "the Materials Project"}, {"formula": "Cu", "share_of_atoms": 0.333}], "energy_above_that_mixture_meV_per_atom": 85}, "structure": {"cell": {"a": 3.798, "c": 3.644}, "sites": [["Zr", "1a", 0, 0, 0], ["Cu", "1d", "1/3", "2/3", 0.5], ["P", "1f", "2/3", "1/3", 0.5]], "relaxed_in": "r²SCAN", "before_relaxation": {"source": "a calculated one from the Alexandria database", "space_group": "P-6m2", "cell": {"a": 3.831, "c": 3.638}, "sites": [["Zr", "1a", 0, 0, 0], ["Cu", "1d", "1/3", "2/3", 0.5], ["P", "1f", "2/3", "1/3", 0.5]]}}, "notes_on_the_results": {"notes": ["Through its 6 P, Zr shares faces with 2 Zr, edges with 6 Zr and 6 Cu, and corners with 12 Zr (Zr–P–Zr 135°) and 6 Cu. Through its 3 P, Cu shares edges with 6 Zr, and corners with 6 Zr and 6 Cu (Cu–P–Cu 120°).", "No lower state came from starting with parallel spins.", "It has no gap, as the valence and conduction bands overlap, by at least 0.57 eV."]}, "run_times": {"relaxation_and_ground_state": ["The learned potential PET-MAD, first guess at the structure, which DFT may not use (3 atoms): 18 s on 4 vCPUs (AMD EPYC).", "r²SCAN single point, 4 runs (3 atoms): from 3 s (810 k-points, light settings) to 4 s (810 k-points, spin-polarised, light settings) on 4 vCPUs (AMD EPYC), summing to 15 s.", "r²SCAN relaxation, 2 runs (3 atoms, 5 steps): 7 s (10×10×10 k-mesh) and 14 s (5,400 k-points) on 4 vCPUs (AMD EPYC).", "r²SCAN single point with band energies, 4 runs (3 atoms, 11×11×11 k-mesh): from 3 s (bands at 25 k-points) to 9 s (bands at 1,139 k-points) on 4 vCPUs (AMD EPYC), summing to 20 s.", "Together these used 4.9 vCPU-minutes."]}}